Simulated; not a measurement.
{"formula": "Cs2BaNpF8", "space_group": "I-4m2", "property": "refractive index and optical absorption", "method": {"name": "r²SCAN by independent particles, moved to HSE06's gap, without excitons, local fields, phonons or spin–orbit coupling", "program": "dft", "known_error": "We have no test on magnets, and in our tests on 54 other crystals with direct gaps over 1.2 eV, it missed the refractive index measured below the gap by 3% on average."}, "notes": ["Spin–orbit coupling, which is left out, splits a partly filled f shell, and may change the gap and this spectrum markedly.", "The onsets share the error of HSE06's gap. We have no test on such magnets, and in our tests on four magnetic dioxides of actinides HSE06 missed the measured gap by 0.3 eV on average.", "Coordinates of k are in the reciprocal axes of the conventional cell.", "The remaining notes are on the crystal's structure and ground state.", "A partly filled 5f shell has several states in r²SCAN, and a calculation can end in one that is up to 0.1 eV per atom above the lowest, with another gap and another ranking of the magnetic orders.", "The ground state's moments on neptunium are the spins alone, without the orbital moments that spin–orbit coupling brings. The real moments on neptunium, and their order, may be quite different, or they may vanish.", "r²SCAN puts the filled 5f levels of neptunium too high and the empty ones too low, so the real gap may be much wider than r²SCAN's, as it was by 1.5 to 2 eV in our tests of three dioxides.", "With spin–orbit coupling a gap in r²SCAN is usually too narrow, so it needn't be nearer the real one than the gap without.", "r²SCAN can choose the wrong magnetic order, or give one to a crystal that really has none."], "caution": "Some of these results are doubtful; see the notes after them.", "structure": {"cell": {"a": 6.468, "c": 11.635}, "sites": [["Cs", "2a", 0, 0, 0], ["Cs", "2c", 0, 0.5, 0.25], ["Ba", "2b", 0, 0, 0.5], ["Np", "2d", 0, 0.5, 0.75], ["F", "16j", 0.1935, 0.2839, 0.6364]], "relaxed_in": "r²SCAN", "starting_structure": "a calculated one from the Alexandria database"}, "values": {"refractive_index_at_long_wavelengths": 1.51, "electronic_permittivity": 2.29, "refractive_index_at_589_nm": 1.52, "birefringence_at_long_wavelengths": 0.001, "birefringence_at_589_nm": 0.001, "abbe_number": 82, "onset_of_direct_absorption_at_1_per_μm_eV": 6.65, "onset_above_band_gap_eV": 2.5, "onset_of_direct_absorption_at_10_per_μm_eV": 7.04, "direct_absorption_at_589_nm_per_μm": 0, "efficiency_of_an_ideal_solar_cell_0.5_μm_thick_by_direct_absorption_percent": 0.0}, "ground_state": {"method": "r²SCAN", "program": "dft", "energy_above_hull_meV_per_atom": 27, "magnetic_order": "ferromagnetic", "kind_of_order_is_decided_in_this_method": false}, "notes_on_the_results": {"notes": ["Every transition is moved up by 2.35 eV, which makes the least direct gap 4.15 eV, as in HSE06. That is also its band gap.", "The transition across r²SCAN's least direct gap, at the zone-boundary point k = (0, 0, 1), is forbidden or nearly so: its Kane energy 2|p|²/m is under 0.01 eV. No transition at that point up to 3.0 eV higher has a mean Kane energy of 1 eV.", "Direct absorption that is under 1 per μm, but can still matter in a thick piece, begins at the least direct gap of 4.15 eV.", "Up to 11 eV, the mean ε₂, smoothed by 0.1 eV, has 5 peaks, of which the lowest in energy and the most prominent are 0.45 at 7.1 eV, 1.2 at 8.8 eV, 0.72 at 9.7 eV and 0.94 at 10.4 eV.", "The shift exceeds the gap that it corrects, so the strength of the absorption near the edge is uncertain. Where that absorption is strong, the index is uncertain too, even at long wavelengths. In a magnet one shift for all transitions is crude, and those within an ion's own shell, which colour many such crystals, are missing. With Np, spin–orbit coupling could lower the edge by anything from almost nothing to about 1.2 eV, and no value from this spectrum is corrected for that. If p, d or f levels of Np form a band edge, spin–orbit coupling mixes them, which can brighten a weak or forbidden transition, though not one that parity forbids. r²SCAN misplaces the f levels of Np, so the transitions from or to them are unreliable.", "The remaining notes are on the crystal's structure and ground state.", "The magnetic order is undecided, since the lowest states are too close to rank with confidence."]}, "run_times": {"this_property": ["HSE06 single point with band energies, 2 runs (12 atoms, 32 k-points, bands at 5 k-points, spin-polarised): 2.9 to 3.7 min each on 16 vCPUs (Intel Xeon).", "PBEsol+U single point, 2 runs (12 atoms, 16 k-points, spin-polarised): 9 to 13 s each on 4 vCPUs (Intel Xeon).", "PBEsol+U search for the lowest filling of the orbitals (12 atoms, 16 k-points, spin-polarised, light settings): 28 s on 4 vCPUs (Intel Xeon).", "r²SCAN single point with independent-particle optics, 2 runs (12 atoms, 200 k-points, spin-polarised): 1.8 min (1 k-point for the optics, 37 empty bands) and 27 min (64 empty bands, k·p interpolation between the k-points) on 4 vCPUs (Intel Xeon).", "Together these used 3.7 vCPU-hours."]}}